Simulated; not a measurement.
{"formula": "Ag2ZrS3", "space_group": "C2/m", "property": "orbital make-up of the electronic states", "method": {"name": "r²SCAN, with Löwdin's projections of the states", "program": "our DFT code", "known_error": "In our tests on 61 crystals, our DFT code and VASP agreed within 0.05 eV on a centre and 1 point on a share nine times in ten, but another choice of orbitals often changes a share by 10 to 60% of itself, and typically moves a centre by 0.1 eV, or by 0.3 for an early metal's d and 0.7 for a metal's p."}, "notes": ["Our DFT code projects the states on free atoms' orbitals, made orthogonal by Löwdin's method, and our own script averages over energy, so counts and shares are approximate.", "A shell's centre is the mean energy of the middle 80% of its filled states, over all its element's atoms, and its marks are the means around their 10% and 90% points. Its count includes its share of the bonds, so a formally empty shell has one too.", "Energies are from the valence-band top, and states are counted down to −12 eV, or −17 for Zr 4d and S 3p. A shell may have gaps between its marks, so its centre is a mean and needn't be a level. Weight in a distant band can pull a mark far out, and the centre too.", "The shares of the highest filled and the lowest empty state are means over any states that are degenerate with them. Those within 0.3 eV can differ, since a flatter band nearby can outweigh that state.", "The rest of the states lies in shells that aren't named, such as most elements' outer s, or in no orbital, as between the atoms. Most metals' empty p shells aren't projected on, so their neighbours' counts and shares take in part of that weight.", "The remaining notes are on the crystal's structure and ground state.", "r²SCAN puts Cu's and Ag's filled d levels too high, so such a compound's gap is typically 0.6 to 1.1 eV too narrow, and can close."], "values": {"filled_shells": {"Ag 4d": {"electrons_per_atom": 9.8, "centre_eV": -3.62, "lower_mark_eV": -4.8, "upper_mark_eV": -1.8}, "Zr 4d": {"electrons_per_atom": 2.6, "centre_eV": null, "lower_mark_eV": null, "upper_mark_eV": -1.2}, "S 3p": {"electrons_per_atom": 4.8, "centre_eV": -2.94, "lower_mark_eV": -5.1, "upper_mark_eV": -0.8}}, "shares_within_0.3_eV_of_the_valence_band_top_percent": {"S 3p": 63, "Ag 4d": 26, "Zr 4d": 8, "the rest": 4}, "shares_within_0.3_eV_of_the_conduction_band_bottom_percent": {"Zr 4d": 72, "S 3p": 12, "Ag 4d": 2, "the rest": 14}, "shares_of_the_highest_filled_state_percent": {"S 3p": 60, "Ag 4d": 27, "Zr 4d": 11, "the rest": 2}, "shares_of_the_lowest_empty_state_percent": {"Zr 4d": 73, "S 3p": 13, "Ag 4d": 1, "the rest": 12}}, "structure": {"cell": {"a": 19.239, "b": 3.828, "c": 7.066, "beta": 90.96}, "sites": [["Ag", "4i", 0.0228, 0, 0.3092], ["Ag", "4i", 0.3088, 0, 0.0269], ["Zr", "4i", 0.3458, 0, 0.5637], ["S", "4i", 0.1054, 0, 0.6354], ["S", "4i", 0.2364, 0, 0.3055], ["S", "4i", 0.4174, 0, 0.8519]], "relaxed_in": "r²SCAN", "starting_structure": "a calculated one from the Open Quantum Materials Database"}, "ground_state": {"method": "r²SCAN", "program": "our DFT code", "energy_above_hull_meV_per_atom": 29, "magnetic_order": "none"}, "notes_on_the_results": {"notes": ["Part of Zr 4d lies far down, among the s bands, which pull its lower mark down to −10.0 eV, and can pull its centre too, which comes out at −3.59 eV, so neither is given as a value."]}, "run_times": {"this_property": ["Our DFT code, r²SCAN single point with density of states (12 atoms, 196 k-points, 1,800-point k-mesh for the density of states): 51 s on 16 vCPUs (AMD EPYC)."]}}